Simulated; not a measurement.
{"film": "amorphous InGaZnO₄ of low density (5.53 g/cm³)", "defect": "one F in place of an O", "series": "F atoms in place of O in amorphous InGaZnO₄ of low density (5.53 g/cm³), from site to site", "method": "Plane-wave PAW DFT in our DFT code, at the one k-point (¼, ¼, ¼) and at the film's own fixed lattice. r²SCAN found the structures, with the middle of a smooth cutoff at 330 eV in the searches and then at 540 eV. HSE06, DD-PBE0 and HISS are single points at those structures, at 510 eV. DD-PBE0 has 1/ε∞ = 0.292 of exact exchange, by the film's calculated ε∞, and HISS is a double range-separated hybrid. An even number of electrons was relaxed without spin, and then tested for a lower magnetic state in r²SCAN, but not in the hybrids. \"HSE06, relaxed\" is no single point, but has each structure converged again in HSE06. At each charge DFT relaxed starting structures about the site. Where a first round of those gave a form of the wanted sort, with an even number of electrons, a learned potential proposed more. The lowest form of that sort was taken, which needn't be the lowest in the cell. Where hops were searched, it then settled, step by step, into any lower minimum that it reaches with its charge kept, either over less than 0.2 eV or, if that minimum is no hop away, by a way no higher than its lowest hop. The film wasn't annealed about it. At +1 it's the ion F⁻ at the chosen O's site, or within 2.5 Å of it. At −1, r²SCAN searched for a form that traps two further electrons on metals, of which one lies within 4.2 Å of that site or of the ion. Where there is none, or the level (+1/−1) lies over the conduction edge, it's a shallow donor as far as this search shows, and any such trap is at most metastable. Its starts had the ion at or beside its site, so that form and level are for an ion that has had no time to diffuse away. Parting into a neutral vacancy and a distant ion is often lower, and is estimated apart, where both were calculated. That adds the vacancy's formation energy to that of the added ion that is its cell's lowest in r²SCAN, with no interaction or barrier. Charge 0 wasn't searched, since all three traps of one electron that we tested gave it to the band in a larger cell. A formation energy has the Fermi level at the same method's conduction edge, counts F from ½F₂ and O from ½O₂ at rest, and has Kumagai and Oba's correction for a charge's images. A level (q/q′) is the Fermi level at which those charges' lowest forms tie. Unless they say otherwise, levels are counted from the same method's conduction edge in the perfect cell, with its atoms at rest, so a positive one is in the band. The valence edge is that cell's highest filled level, and a level under it means that the holes would rather be in the band. Two charges' forms may lie at different places, and what is calculated from both then includes the energy of that move. The edges are from a 2×2×2 mesh through Γ. Electrons that spread over more than a quarter of the atoms are the band's, and give no value. Atoms' charges and spins, lengths and harmonic wavenumbers are r²SCAN's, the last with all but the defect's own atoms held. A free energy adds the ideal gases, those atoms' modes and an O₂'s spin states, less the chosen O's three modes for each O of the film that those atoms include or replace, and no other change in the film's vibrations or edges. To see whether the glass itself had relaxed, each of r²SCAN's forms was undone and relaxed, which can miss a gain. A form one hop away wasn't, and may include one. It's the end of a hop that was recorded, and others may end lower. In, Ga and Zn count as bonded to O, F or N within 2.65, 2.35 and 2.5 Å, and to Cl within 0.35 more. Two anions are bonded within 2.1 Å, or 2.3 with Cl. A metal's count of O leaves out an added O₂. Its bond to O is broken or made if it passes that length by 0.15 Å on both sides. Coordinates are in Å from the middle of the defect's anions, or from the O that has most of a lone hole, as are a form's distances to the chosen site and to other forms. The film's change leaves out any atom that is added or taken out, with its bonds.", "film's_making": "The film is modelled by 8 cubic, periodic and stoichiometric cells of 168 atoms, with no surface and no hydrogen of their own. A learned potential cooled each from a melt, at 10 K/ps from 1,900 to 700 K, in a swollen box that it then released, which left it less dense, with wider voids. r²SCAN relaxed the cells to zero pressure, though a cube keeps a shear stress of about 1 GPa, and aged them: it put a vacancy (neutral, and +2) or a proton at each O, or a hydride beside each metal atom, relaxed, undid that and relaxed again, and kept any form that was over 0.04 eV lower with no O–O or metal–metal bond. A wider search can still find lower ones. A sputtered or ALD film isn't made so, and its structure may differ.", "known_errors": "At 30 sites of ten such defects in three compositions, r²SCAN's search was repeated with up to twice the starts and other random shakes. Of their 55 forms, 51 kept their energy within 0.05 eV. The other four differed by 0.3 to 0.5 eV (20 to 35% of r²SCAN's mean gap), two each way, so a search can miss a lower form. The two that fell were among the five traps beside F or Cl, so the level (+1/−1) may well be too high, there by 0.15 eV. In cells four times as large, relaxed again in r²SCAN at the lower cutoff and with no new search, 55 formation energies moved by 0.13 eV, and 39 levels by 0.12 (root mean squares; both about 9% of that gap). Those of charged added O, of two holes and of two trapped electrons moved by up to 0.5. At the same structures, 16 r²SCAN levels differed in VASP by 0.04 eV, and 47 formation energies by 0.08 (root mean squares; 3 and 6% of that gap). From each method's conduction edge, 27 two-electron levels of added O, and of N, F or Cl in an O's place, lay on average 0.60 eV higher in r²SCAN than in the RPA with G₀W₀'s edge, and 0.42 higher in HSE06 (20 and 14% of G₀W₀'s gap). DD-PBE0's and HISS's differed from the RPA's by 2 and 4% of it (root mean squares).", "lab_check": "No energy or level of this defect in an amorphous film was compared with a measurement, so those and their trends with composition are unchecked. In crystals, the enthalpies of making ZnF₂ and GaF₃ from their metals' oxides and F₂, with O₂ given off, were compared with measured ones, at 298 K and with r²SCAN's harmonic modes. HSE06's were 2.5% off (0.05 eV for each F; a root mean square), within our bar of 0.2 eV, r²SCAN's and DD-PBE0's 3%, and HISS's 6%. In crystalline In₂O₃ and ZnO, r²SCAN's search found no form that traps further electrons. That agrees with measured films of In₂O₃ and (Mg,Zn)O, in which F is a shallow donor, though most of their F gives no carrier. HSE06's gap of amorphous InGaZnO₄ is 21% under measured ones, and DD-PBE0's and HISS's are 8 to 9% over.", "cell": {"atoms": "In24 Ga24 Zn24 O96", "side_Å": 13.14, "film's_density_g/cm³": 5.53}, "site": "cell 7, site 152 (InGaZn2), an O that was chosen at random, apart from its cell's others", "that_O_in_the_perfect_film": {"its_metals_(and_how_many_O_each_has)": "Ga at 1.90 Å (5 O), Zn at 2.02 Å (4 O), In at 2.11 Å (6 O), Zn at 2.12 Å (5 O)", "Bader_charge_e": -1.29, "electron's_potential_energy_over_the_mean_at_O_eV": 0.04, "atoms_within_3.5_Å_of_it_xyz": "O 0.00 0.00 0.00; Ga -0.75 -0.74 -1.58; Zn 0.42 -0.89 1.76; In 2.04 0.21 -0.48; Zn -1.71 1.07 0.66; O -2.52 -0.54 -0.40; O 1.07 -1.30 -2.03; O -0.66 0.61 2.48; O 2.37 -0.67 1.51; O -1.00 0.85 -2.60; O 1.97 1.44 -2.11; O -2.37 2.38 -0.64"}, "cell's_gap_eV": {"r²SCAN": 1.52, "HSE06": 2.67, "DD-PBE0": 3.78, "HISS": 3.57, "HSE06, relaxed": 2.71}, "calculated_static_permittivity_in_the_correction": 11.0, "charges": [{"charge": "+1", "starting_structures": "26", "it_is": "a fluoride ion", "its_anions": [{"atom": "F", "its_metals_(and_how_many_O_each_has)": "In at 2.10 Å (5 O), Zn at 2.16 Å (4 O)", "Bader_charge_e": -0.79}], "from_the_chosen_site_Å": 1.63, "film's_change": {"furthest_move": "O by 1.56 Å", "move_over_0.5_Å": "1 O", "bonds_broken": "3 Ga–O", "bonds_made": "1 Ga–O and 1 Zn–O"}, "atoms_within_3.5_Å_xyz": "F 0.00 0.00 0.00; In 1.55 -1.24 -0.68; Zn -2.06 -0.44 0.49; O -1.11 -1.01 2.28; O -1.52 -2.29 -0.12; O 1.54 -0.07 -2.36; Zn -0.29 0.63 2.81; Zn -0.26 -2.59 1.37; O 3.00 0.30 0.09; O 1.70 -2.19 1.22; Ga -0.08 0.59 -2.98; O -2.86 0.82 -0.77; O -0.44 2.39 2.01; O -1.49 -0.67 -2.74; Ga -1.21 -2.34 -1.92; O -0.38 2.24 -2.44", "its_own_atoms'_wavenumbers_cm⁻¹": [382, 247, 151], "formation_energy_eV": {"r²SCAN": -1.28, "HSE06": -1.06, "DD-PBE0": -0.62, "HISS": -0.82, "HSE06, relaxed": -1.02}, "of_which_the_images'_correction_in_r²SCAN_eV": 0.1, "to_add_for_a_free_energy_eV": {"against": "1 bar of F₂ and 0.2 bar of O₂", "100 °C": -0.08, "250 °C": -0.12, "400 °C": -0.15}}, {"charge": "−1", "starting_structures": "37, of which 21 shared their charge with a band, or had no bond to hold it", "it_is": "a fluoride ion, with two electrons trapped near it", "its_anions": [{"atom": "F", "its_metals_(and_how_many_O_each_has)": "Ga at 1.96 Å (4 O), Zn at 1.98 Å (3 O)", "Bader_charge_e": -0.8}], "trapped_electrons": {"of_the_highest_filled_level": "In with 2 O has 33% (and gains 0.98 e), Zn with 4 O has 6% (and gains 0.11 e)", "closest_of_those_metals": "In–Zn at 2.96 Å, against 4.02 in the perfect film"}, "from_the_chosen_site_Å": 1.87, "film's_change": {"furthest_move": "In by 2.16 Å", "move_over_0.5_Å": "1 In, 2 O and 1 Ga", "bonds_broken": "3 In–O and 2 Ga–O", "bonds_made": "1 Ga–O"}, "atoms_within_3.5_Å_xyz": "F 0.00 0.00 0.00; Ga -0.45 0.91 -1.68; Zn 0.95 0.81 1.55; O 1.28 0.46 -2.17; O -2.07 1.48 -0.66; O 0.43 -0.82 2.52; Zn -1.39 -1.44 1.96; O -1.57 -0.29 -2.54; In 1.79 -1.54 -2.02; O -0.29 2.31 2.12; O 2.72 -1.72 -0.17; O 2.81 1.10 1.40; O -2.68 -0.09 2.08; Zn -1.51 3.03 0.51; O -2.03 -2.74 0.58", "its_own_atoms'_wavenumbers_cm⁻¹": [420, 234, 218], "trapped_electrons'_Kohn–Sham_level_from_the_conduction_edge_eV": {"r²SCAN": -0.37, "HSE06": -0.95, "DD-PBE0": -1.89, "HISS": -1.38, "HSE06, relaxed": -1.06}, "formation_energy_eV": {"r²SCAN": 0.31, "HSE06": -0.04, "DD-PBE0": -0.47, "HISS": -0.26, "HSE06, relaxed": -0.11}, "of_which_the_images'_correction_in_r²SCAN_eV": 0.13, "to_add_for_a_free_energy_eV": {"against": "1 bar of F₂ and 0.2 bar of O₂", "100 °C": -0.07}}], "between_the_charges'_forms_in_r²SCAN_Å": {"+1 and −1": 3.5}, "levels_from_the_conduction_edge_eV": {"(+1/−1)": {"r²SCAN": 0.79, "HSE06": 0.51, "DD-PBE0": 0.08, "HISS": 0.28, "HSE06, relaxed": 0.45}}, "stablest_of_these_charges_at_the_conduction_edge,_before_any_hop": {"r²SCAN": "+1", "HSE06": "+1", "DD-PBE0": "+1", "HISS": "+1", "HSE06, relaxed": "+1"}, "those_methods_agree_on_it": true, "formation_energy_of_this_site's_bare_vacancy,_before_any_settling_elsewhere,_by_charge_eV": {"+2": {"r²SCAN": 3.11, "HSE06": 3.29, "DD-PBE0": 4.24, "HISS": 4.08, "HSE06, relaxed": 3.37}, "0": {"r²SCAN": 3.57, "HSE06": 3.39, "DD-PBE0": 3.5, "HISS": 3.84, "HSE06, relaxed": 3.4}}, "if_it_parts_into_that_vacancy_and_a_distant_ion": {"added_ions_compared_in_this_cell": 2, "formation_energy_of_the_lowest_at_−1_eV": {"r²SCAN": -3.63, "HSE06": -3.7, "DD-PBE0": -4.24, "HISS": -4.44, "HSE06, relaxed": -3.71}, "its_sum_with_the_neutral_vacancy's_eV": {"r²SCAN": -0.06, "HSE06": -0.31, "DD-PBE0": -0.74, "HISS": -0.6, "HSE06, relaxed": -0.32}, "that_sum_over_the_searched_form_at_−1_eV": {"r²SCAN": -0.37, "HSE06": -0.26, "DD-PBE0": -0.27, "HISS": -0.35, "HSE06, relaxed": -0.21}, "level_(+1/−1)_with_that_sum,_from_the_conduction_edge_eV": {"r²SCAN": 0.61, "HSE06": 0.38, "DD-PBE0": -0.06, "HISS": 0.11, "HSE06, relaxed": 0.35}}, "repeats": [{"method": "r²SCAN in VASP 6.6.1, with its usual PAW potentials (In_d, Ga_d, Zn, O and F), at 600 eV and at the same k-point and structures. Where a filled level lies within 0.5 eV of the conduction edge, the lower of a singlet and a triplet is taken. A charged cell's PBEsol start warns of BRMIX, as it begins from neutral atoms. The gases, the alignment, the gap and the edge are VASP's own, the last two from a run at Γ alone.", "cell's_gap_eV": 1.49, "formation_energy_by_charge_eV": {"+1": -1.16, "−1": 0.37}, "level_(+1/−1)_from_the_conduction_edge_eV": 0.76}], "notes": ["At charge +1, this is the form into which it settled while its hops were searched, 0.20 eV under the first search's lowest in r²SCAN. ", "At charge −1, in r²SCAN, the highest filled level lies within 0.55 eV of the conduction edge, so in a larger cell the band may take its electrons.", "At charge −1 the ion lies 1.9 Å from its site, so that form may be better seen as an added ion near a neutral vacancy.", "At charge +1, it settled outside the places or the bonding that were searched, and the values are for where it went.", "At charge −1, the film doesn't go back once the defect is undone, but in r²SCAN stays 0.57 eV over where it began.", "In r²SCAN, HSE06, DD-PBE0, HISS and relaxed HSE06 it's a shallow donor here, unless the ion can leave its site behind, and this form at −1 is at most metastable."], "note_on_the_runs": "A run of rough relaxations has up to four, with the time of all and the steps of the longest.", "run_times": ["rough r²SCAN relaxations of a search, in our DFT code, 34 runs (168 atoms): 109 to 1,278 s each on 4 vCPUs (AMD EPYC, Intel Xeon).", "relaxations with a learned potential, and not DFT (168 atoms): 7 s on one shared H100.", "r²SCAN relaxation and single point, in our DFT code, 5 runs (168 atoms): 162 to 658 s each on 8 vCPUs (AMD EPYC, Intel Xeon).", "single points in HSE06, DD-PBE0, HISS, with the search for lower states, in our DFT code, 3 runs (168 atoms): 44 to 76 s each on one H100.", "HSE06 relaxation and single point, in our DFT code, 3 runs (168 atoms): 24 to 43 s each on one H100.", "r²SCAN force constants by finite differences, in our DFT code, 4 runs (168 atoms): 223 to 568 s each on 8 vCPUs (AMD EPYC, AMD EPYC 9755, Intel Xeon).", "the molecule F₂ in each method, with its modes, in our DFT code (2 atoms): 455 s on 8 vCPUs (Intel Xeon).", "the molecule O₂ in each method, in our DFT code (2 atoms): 229 s on 8 vCPUs (AMD EPYC).", "rough r²SCAN relaxations of a search, in our DFT code (168 atoms): 57 s on 8 vCPUs (AMD EPYC).", "single points in HSE06, DD-PBE0, HISS, with the search for lower states, in our DFT code (168 atoms): 45 s on one H200.", "HSE06 relaxation and single point, in our DFT code (168 atoms): 27 s on one H200.", "single points in r²SCAN, HSE06, DD-PBE0, HISS, with the search for lower states, in our DFT code (168 atoms): 142 s on one H200.", "single points in HSE06, with the search for lower states, in our DFT code (168 atoms): 36 s on one H200."]}